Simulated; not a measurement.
{"series": "Capture at the (+1/0) level of defects on a site of Al in rhombohedral LaAlO₃", "what_changes": "the atom that is put in", "about": "These values are gathered from the members' own records, and the series may have further members that aren't given here. A pair of members is compared in the methods that have both. The methods disagree on it if two put it in opposite orders, each by more than any stated margin, and it's otherwise too close to tell if one is within that margin. Signs are counted likewise. A percentage is null where the mean size is within the margin. Agreement between methods doesn't show that they're right.", "quantities": [{"quantity": "the level above the valence band, in eV", "methods_and_checks": ["DFT, in supercells of 120 to 224 sites, with the screened hybrid HSE06, r²SCAN with 1/ε∞ of exact exchange (DD-r²SCAN), the middle-range hybrid HISS and plain r²SCAN. Each has its own band edges and its own curves, along the line between the two charges' minima. A small v is a vacancy. HSE06's levels passed their lab check, missing 55 measured ones, mostly in Si, Ge and GaN, by 0.13 eV on average (10% of the gap), while HISS's and r²SCAN's failed it. HSE06's differences within a host missed by 0.14 eV, nearly their own mean size, its only three in oxides were about 0.4 eV too shallow, and no gate oxide or silicon nitride was checked."], "members": [{"member": "v_Al", "note": "Its own record has further notes. The search for starts, in HSE06 or r²SCAN, met a state well under its own lowest v_Al(+1), at this charge or another, in which the host had rearranged further or another defect had formed. That state wasn't taken as a start.", "HSE06": 0.75, "DD-r²SCAN": 1.2}, {"member": "Mg_Al", "note": "Its own record has further notes.", "HSE06": 0.21, "DD-r²SCAN": 0.64, "HISS": 0.57}, {"member": "Sc_Al", "DD-r²SCAN": 0.54, "HISS": 0.47}, {"member": "Ti_Al", "HSE06": 4.04, "DD-r²SCAN": 4.4, "HISS": 4.27, "r²SCAN": 3.53}, {"member": "V_Al", "HSE06": 2.71, "DD-r²SCAN": 2.97, "HISS": 2.9, "r²SCAN": 2.27}, {"member": "Cr_Al", "HSE06": 1.42, "DD-r²SCAN": 1.6, "HISS": 1.58, "r²SCAN": 1.07}, {"member": "Mn_Al", "note": "Its own record has further notes.", "HSE06": 2.54, "DD-r²SCAN": 2.88, "HISS": 2.73}, {"member": "Fe_Al", "note": "Its own record has further notes.", "DD-r²SCAN": 1.16, "HISS": 1.1, "r²SCAN": 0.91}, {"member": "Co_Al", "note": "Its own record has further notes.", "HSE06": 0.96, "DD-r²SCAN": 1.29, "HISS": 1.12, "r²SCAN": 0.68}, {"member": "Ni_Al", "HSE06": 1.24, "DD-r²SCAN": 1.48, "HISS": 1.44, "r²SCAN": 1.07}, {"member": "Cu_Al", "HSE06": 0.18, "HISS": 0.34, "r²SCAN": 0.08}, {"member": "Zn_Al", "HSE06": 0.37, "DD-r²SCAN": 0.74, "HISS": 0.58}, {"member": "Sb_Al", "note": "+1 is never the stable charge.", "HSE06": 3.83, "DD-r²SCAN": 4.41, "HISS": 4.48, "r²SCAN": 3.14}, {"member": "Bi_Al", "note": "+1 is never the stable charge.", "HSE06": 2.82, "DD-r²SCAN": 3.37, "HISS": 3.43, "r²SCAN": 2.16}]}, {"quantity": "the mean of the two charges' relaxation energies, in eV", "methods_and_checks": ["DFT, in supercells of 120 to 224 sites, with the screened hybrid HSE06, r²SCAN with 1/ε∞ of exact exchange (DD-r²SCAN), the middle-range hybrid HISS and plain r²SCAN. Each has its own band edges and its own curves, along the line between the two charges' minima. A small v is a vacancy. These missed their lab check: 20 in HSE06, mostly in GaN, were too large by 0.17 eV on average (53% of their mean), as an offset and not a factor, though changes within a host were good to 28%."], "members": [{"member": "v_Al", "note": "Its own record has further notes. r²SCAN's rests on an extended curve.", "HSE06": 1.26, "DD-r²SCAN": 1.36, "HISS": 1.5, "r²SCAN": 0.87}, {"member": "Mg_Al", "note": "Its own record has further notes. HSE06's, DD-r²SCAN's and HISS's rest on an extended curve.", "HSE06": 1.08, "DD-r²SCAN": 1.15, "HISS": 1.34}, {"member": "Sc_Al", "note": "HSE06's, DD-r²SCAN's and HISS's rest on an extended curve.", "DD-r²SCAN": 1.16, "HISS": 1.32}, {"member": "Ti_Al", "HSE06": 1.04, "DD-r²SCAN": 1.08, "r²SCAN": 0.89}, {"member": "V_Al", "HSE06": 1.03, "DD-r²SCAN": 1.07, "HISS": 1.13, "r²SCAN": 0.91}, {"member": "Cr_Al", "DD-r²SCAN": 1.02, "HISS": 1.08}, {"member": "Mn_Al", "note": "Its own record has further notes.", "HSE06": 1.39, "HISS": 1.49, "r²SCAN": 1.26}, {"member": "Fe_Al", "note": "Its own record has further notes.", "HSE06": 1.18, "DD-r²SCAN": 1.18, "HISS": 1.32, "r²SCAN": 1.04}, {"member": "Co_Al", "note": "Its own record has further notes.", "HSE06": 0.8, "DD-r²SCAN": 0.82, "HISS": 0.88, "r²SCAN": 0.7}, {"member": "Ni_Al", "HSE06": 1.15, "HISS": 1.28, "r²SCAN": 0.99}, {"member": "Cu_Al", "note": "HSE06's, DD-r²SCAN's, HISS's and r²SCAN's rest on an extended curve.", "HSE06": 0.82, "HISS": 0.95}, {"member": "Zn_Al", "note": "HSE06's rests on an extended curve.", "HSE06": 0.66, "DD-r²SCAN": 0.73}, {"member": "Sb_Al", "note": "+1 is never the stable charge. r²SCAN's rests on an extended curve.", "HSE06": 1.66, "DD-r²SCAN": 1.76, "r²SCAN": 1.61}, {"member": "Bi_Al", "note": "+1 is never the stable charge.", "HSE06": 1.21, "DD-r²SCAN": 1.27, "HISS": 1.35, "r²SCAN": 1.12}]}, {"quantity": "the classical barrier to capturing an electron, in eV, where the level is in the gap and the curves give one under 2.5", "methods_and_checks": ["DFT, in supercells of 120 to 224 sites, with the screened hybrid HSE06, r²SCAN with 1/ε∞ of exact exchange (DD-r²SCAN), the middle-range hybrid HISS and plain r²SCAN. Each has its own band edges and its own curves, along the line between the two charges' minima. A small v is a vacancy. These missed their lab check: half of 16 in HSE06 were 0.12 to 2.3 eV where the measured activation energy is under 0.09, so a high one doesn't show that the real capture is slow."], "members": [{"member": "v_Al", "note": "Its own record has further notes. HSE06's, DD-r²SCAN's and HISS's rest on an extended curve."}, {"member": "Mg_Al", "note": "Its own record has further notes. HSE06's is over 2.5. HISS's rests on an extended curve."}, {"member": "Sc_Al"}, {"member": "Ti_Al", "note": "HSE06's, DD-r²SCAN's and HISS's rest on an extended curve.", "HSE06": 0.04, "r²SCAN": 0.0}, {"member": "V_Al", "note": "DD-r²SCAN's, HISS's and r²SCAN's rest on an extended curve."}, {"member": "Cr_Al"}, {"member": "Mn_Al", "note": "Its own record has further notes. HSE06's, DD-r²SCAN's, HISS's and r²SCAN's rest on an extended curve."}, {"member": "Fe_Al", "note": "Its own record has further notes. r²SCAN's rests on an extended curve."}, {"member": "Co_Al", "note": "Its own record has further notes. HSE06's is over 2.5."}, {"member": "Ni_Al", "note": "HSE06's and r²SCAN's rest on an extended curve."}, {"member": "Cu_Al", "note": "HSE06's is over 2.5."}, {"member": "Zn_Al", "note": "HSE06's is over 2.5."}, {"member": "Sb_Al", "note": "+1 is never the stable charge.", "HSE06": 0.01, "DD-r²SCAN": 0.01, "HISS": 0.03, "r²SCAN": 0.05}, {"member": "Bi_Al", "note": "+1 is never the stable charge."}]}, {"quantity": "the classical barrier to capturing a hole, in eV, where the level is in the gap and the curves give one under 2.5", "methods_and_checks": ["DFT, in supercells of 120 to 224 sites, with the screened hybrid HSE06, r²SCAN with 1/ε∞ of exact exchange (DD-r²SCAN), the middle-range hybrid HISS and plain r²SCAN. Each has its own band edges and its own curves, along the line between the two charges' minima. A small v is a vacancy. These missed their lab check: half of 16 in HSE06 were 0.12 to 2.3 eV where the measured activation energy is under 0.09, so a high one doesn't show that the real capture is slow."], "members": [{"member": "v_Al", "note": "Its own record has further notes. HSE06's, DD-r²SCAN's, HISS's and r²SCAN's rest on an extended curve.", "HSE06": 0.04, "DD-r²SCAN": 0.0, "HISS": 0.01}, {"member": "Mg_Al", "note": "Its own record has further notes. HSE06's, DD-r²SCAN's and HISS's rest on an extended curve.", "DD-r²SCAN": 0.02, "HISS": 0.08}, {"member": "Sc_Al", "note": "HSE06's, DD-r²SCAN's and HISS's rest on an extended curve.", "DD-r²SCAN": 0.06}, {"member": "Ti_Al"}, {"member": "V_Al", "note": "HSE06's, DD-r²SCAN's and HISS's rest on an extended curve."}, {"member": "Cr_Al", "note": "DD-r²SCAN's, HISS's and r²SCAN's rest on an extended curve.", "HSE06": 0.07, "DD-r²SCAN": 0.08, "HISS": 0.06, "r²SCAN": 0.01}, {"member": "Mn_Al", "note": "Its own record has further notes."}, {"member": "Fe_Al", "note": "Its own record has further notes. HSE06's, DD-r²SCAN's, HISS's and r²SCAN's rest on an extended curve.", "HSE06": 0.0, "DD-r²SCAN": 0.0, "HISS": 0.0, "r²SCAN": 0.0}, {"member": "Co_Al", "note": "Its own record has further notes.", "HSE06": 0.01, "DD-r²SCAN": 0.08, "HISS": 0.02, "r²SCAN": 0.0}, {"member": "Ni_Al", "HSE06": 0.0, "DD-r²SCAN": 0.02, "HISS": 0.01, "r²SCAN": 0.01}, {"member": "Cu_Al", "note": "HSE06's, DD-r²SCAN's and r²SCAN's rest on an extended curve.", "DD-r²SCAN": 0.04, "HISS": 0.09}, {"member": "Zn_Al", "note": "HSE06's and DD-r²SCAN's rest on an extended curve.", "HSE06": 0.02, "DD-r²SCAN": 0.0, "HISS": 0.01}, {"member": "Sb_Al", "note": "+1 is never the stable charge."}, {"member": "Bi_Al", "note": "+1 is never the stable charge."}]}]}